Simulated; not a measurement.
{"formula": "Y10Ge3Sb3", "space_group": "P-62m", "property": "plasma frequency and Fermi velocity", "method": {"name": "r²SCAN", "program": "The DFT code and BoltzTraP2 26.3.1", "known_error": "In our tests on 28 metals, its plasma frequencies missed the measured ones by 13% in the median and were mostly too high, most of all in the magnets Fe and FeSn, at 1.7 and 2.6 times the measured."}, "notes": ["BoltzTraP2 interpolated the bands from 297 irreducible k-points. The sums over the Fermi surface are at 300 K, without spin–orbit coupling. The plasma frequency is Drude's, unscreened. All electrons are taken to have one mean free path λ, which isn't calculated. Correlations that make electrons heavier are left out."], "values": {"plasma_frequency_eV": 2.17, "rms_fermi_velocity_1e5_m_per_s": 2.8, "resistivity_times_mean_free_path_1e-16_ohm_m2": 31.0, "lowest_plasma_frequency_eV": 2.08, "highest_plasma_frequency_eV": 2.34, "resistivity_times_mean_free_path_along_best_axis_1e-16_ohm_m2": 27.8, "resistivity_times_mean_free_path_along_worst_axis_1e-16_ohm_m2": 33.0}, "structure": {"cell": {"a": 8.741, "c": 6.398}, "sites": [["Y", "3f", 0.2449, 0, 0], ["Y", "3g", 0.7561, 0, 0.5], ["Y", "4h", "1/3", "2/3", 0.243], ["Ge", "3f", 0.6124, 0, 0], ["Sb", "3g", 0.3929, 0, 0.5]], "relaxed_in": "r²SCAN", "starting_structure": "a calculated one from the Alexandria database"}, "ground_state": {"method": "r²SCAN", "program": "dft", "energy_above_hull_meV_per_atom": 28, "magnetic_order": "none"}, "notes_on_the_results": {"notes": ["The plasma frequency is 2.08 eV in the ab plane and 2.34 along c, with a root mean square of 2.17. On their own k-mesh, these sums have 0.61 states per eV and atom at the Fermi level.", "The resistivity times λ is 33.0 × 10⁻¹⁶ Ω m² in the ab plane and 27.8 along c, with a harmonic mean of 31.0."]}, "run_times": {"this_property": ["r²SCAN single point with band energies, 7 runs (16 atoms, 150 k-points): from 17 s (bands at 30 k-points) to 70 s (bands at 320 k-points) on 16 vCPUs (AMD EPYC), summing to 5.1 min.", "BoltzTraP2, band interpolation and Boltzmann transport, 4 runs (16 atoms, 8 bands): from 4 s (30 irreducible k-points) to 5 s (297 irreducible k-points) on 4 vCPUs (AMD EPYC), summing to 18 s.", "Together these used 83 vCPU-minutes."]}}